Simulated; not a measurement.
{"formula": "MoS2", "space_group": "P-6m2", "property": "orbital make-up of the electronic states", "method": {"name": "r²SCAN+rVV10, with Löwdin's projections of the states", "program": "our DFT code", "known_error": "In our tests on 61 crystals, our DFT code and VASP agreed within 0.05 eV on a centre and 1 point on a share nine times in ten, but another choice of orbitals often changes a share by 10 to 60% of itself, and typically moves a centre by 0.1 eV, or by 0.3 for an early metal's d and 0.7 for a metal's p."}, "notes": ["Our DFT code projects the states on free atoms' orbitals, made orthogonal by Löwdin's method, and our own script averages over energy, so counts and shares are approximate.", "A shell's centre is the mean energy of the middle 80% of its filled states, over all its element's atoms, and its marks are the means around their 10% and 90% points. Its count includes its share of the bonds, so a formally empty shell has one too.", "Energies are from the valence-band top, and states are counted down to −17 eV. A shell may have gaps between its marks, so its centre is a mean and needn't be a level. Weight in a distant band can pull a mark far out, and the centre too.", "The shares of the highest filled and the lowest empty state are means over any states that are degenerate with them. Those within 0.3 eV can differ, since a flatter band nearby can outweigh that state.", "The rest of the states lies in shells that aren't named, such as most elements' outer s, or in no orbital, as between the atoms. Most metals' empty p shells aren't projected on, so their neighbours' counts and shares take in part of that weight.", "The remaining notes are on the crystal's structure and ground state.", "The gap in r²SCAN+rVV10 is typically 20 to 30% too narrow, by our tests."], "structure": {"cell": {"a": 3.172, "c": 19.241}, "sites": [["Mo", "1a", 0, 0, 0], ["Mo", "2h", "1/3", "2/3", 0.3232], ["S", "2g", 0, 0, 0.2423], ["S", "2g", 0, 0, 0.404], ["S", "2h", "1/3", "2/3", 0.0809]], "relaxed_in": "r²SCAN+rVV10", "starting_structure": "a calculated one from the Alexandria database"}, "values": {"filled_shells": {"Mo 4d": {"electrons_per_atom": 5.1, "centre_eV": -3.63, "lower_mark_eV": null, "upper_mark_eV": -1.1}, "S 3p": {"electrons_per_atom": 4.3, "centre_eV": -3.86, "lower_mark_eV": -6.2, "upper_mark_eV": -1.7}}, "shares_within_0.3_eV_of_the_valence_band_top_percent": {"Mo 4d": 57, "S 3p": 37, "the rest": 6}, "shares_within_0.3_eV_of_the_conduction_band_bottom_percent": {"Mo 4d": 65, "S 3p": 29, "the rest": 7}, "shares_of_the_highest_filled_state_percent": {"Mo 4d": 58, "S 3p": 36, "the rest": 6}, "shares_of_the_lowest_empty_state_percent": {"Mo 4d": 54, "S 3p": 38, "the rest": 8}}, "ground_state": {"method": "r²SCAN+rVV10", "program": "our DFT code", "energy_above_hull_meV_per_atom": 8, "magnetic_order": "none"}, "notes_on_the_results": {"notes": ["Part of Mo 4d lies far down, among the s bands, which pull its lower mark down to −8.9 eV, so that isn't given as a value.", "The remaining notes are on the crystal's structure and ground state.", "The crystal lies 8 meV per atom above another structure of this formula, a measured one (COD 1531960) in space group P6_3/mmc."]}, "run_times": {"this_property": ["Our DFT code, r²SCAN+rVV10 single point with density of states (9 atoms, 243 k-points, 1,200-point k-mesh for the density of states): 15 s on 16 vCPUs (AMD EPYC)."]}}